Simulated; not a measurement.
{"formula": "Ba5Os3O15Cl", "space_group": "P6_3cm", "property": "lattice thermal conductivity", "of": {"temperature_K": 300}, "method": {"name": "the phonons' Boltzmann equation with three-phonon, four-phonon and isotope scattering but none by spins, and wave-like tunnelling between branches, on forces from r²SCAN", "program": "The DFT code, phono3py 4.13 and FourPhonon 1.3, with our own scripts for the force constants", "known_error": "In our test of r²SCAN near 300 K on 44 crystals that are bonded in three dimensions, it lay typically 13% above single crystals' measured values and 50% above polycrystals', and one in ten was off by a factor of 2. None of those was a metal or a magnet, or held hydrogen."}, "notes": ["The crystal is taken as perfectly ordered, and any mixing of its elements on one kind of site, as in a solid solution, would usually lower the conductivity, and greatly if their masses differ widely.", "The conductivity is a mean over directions, for the perfect lattice as it is at 0 K, whether or not that survives to this temperature.", "The force constants were fitted to the forces in 30 randomly displaced supercells, with Born charges found by perturbation theory with PBEsol+U, on the crystal as relaxed in that, with a U of 2.5 eV on Os.", "The forces are those of the ferromagnetic state that was calculated, at 0 K. Heat that the spins carry is left out, and so is their scattering of phonons. That scattering would lower the lattice's part, above all where the spins are disordered. In our test at 300 K, MnF₂, MnO and MnTe, and NiO and Fe₂O₃ with a U, came out at 0.7 to 1.4 times their measured conductivities, but Cr₂O₃ at 3.4 times.", "The strongest bonds set the cubic forces' share, which says little of a loosely held atom.", "The carriers' medians are weighted by the heat that each mode carries, and that of the free path needn't be the product of the other two. These medians follow whichever modes still carry the heat, so more scattering can raise them.", "Branches are counted from the lowest at each wavevector.", "The phonons' mesh has 125 wavevectors, and a listed mode's share of the heat is that of all its equivalent wavevectors together. The modes nearest Γ also stand for the longer waves that the mesh misses, so their shares, and those of the lowest frequencies, depend on the mesh.", "Tunnelling between branches is in the conductivity, and is left out of the shares of the heat and of the medians.", "An element's sites are numbered in the order in which the structure lists them.", "The heat capacity and the diffusivity too are the vibrations' alone.", "Wavevectors q are in the reciprocal axes of the conventional cell.", "The values leave out spin–orbit coupling.", "The remaining notes are on the crystal's structure and ground state.", "With spin–orbit coupling a gap in r²SCAN is usually too narrow, so it needn't be nearer the real one than the gap without.", "The magnetic orders were compared without spin–orbit coupling, which is strong on Os, and can change which is lowest.", "r²SCAN can choose the wrong magnetic order, or give one to a crystal that really has none."], "caution": "The crystal's structure or ground state is in some doubt; see the notes after the results.", "values": {"conductivity_W_per_m_K": 0.88, "conductivity_by_axis_W_per_m_K": {"a": 0.81, "b": 0.81, "c": 1.0}, "isotopically_pure_conductivity_W_per_m_K": 0.9, "conductivity_in_100_nm_grains_W_per_m_K": 0.76, "conductivity_by_axis_within_one_100_nm_grain_W_per_m_K": {"a": 0.67, "b": 0.67, "c": 0.92}, "frequency_below_which_heat_is_carried_in_100_nm_grains_cm-1": {"50%": 32, "90%": 164}, "percent_of_heat_by_the_lowest_three_branches_in_100_nm_grains": 66, "lattice_thermal_diffusivity_mm2_per_s": 0.46, "isochoric_heat_capacity_MJ_per_m3_K": 1.93, "heat_carriers": {"median_free_path_nm": 14, "median_speed_km_per_s": 1.8, "median_lifetime_ps": 7.7, "percent_of_heat_capacity_that_carries_half_the_heat": 0.5}, "frequency_below_which_heat_is_carried_cm-1": {"50%": 29, "90%": 130}, "percent_of_heat_by_frequency_cm-1": {"0 to 50": 76, "50 to 100": 10, "100 to 150": 5, "150 to 200": 2, "200 to 250": 0, "250 to 300": 0, "300 to 350": 1, "350 to 400": 1, "over 400": 5}, "percent_of_heat_by_branch": {"1": 22, "2": 29, "3": 22, "4": 2, "5": 1, "6": 2, "7 to 144": 23}, "modes_that_carry_the_most_heat": [{"branch": 3, "at": "q = (1/5, 0, 0)", "equivalent_wavevectors": 6, "frequency_cm-1": 27, "speed_km_per_s": 3.5, "lifetime_ps": 16, "percent_of_heat": 12.3}, {"branch": 2, "at": "q = (1/5, 0, 0)", "equivalent_wavevectors": 6, "frequency_cm-1": 15, "speed_km_per_s": 2.0, "lifetime_ps": 34, "percent_of_heat": 8.6}, {"branch": 2, "at": "q = (1/5, 0, 1/5)", "equivalent_wavevectors": 12, "frequency_cm-1": 22, "speed_km_per_s": 1.9, "lifetime_ps": 13, "percent_of_heat": 6.3}, {"branch": 1, "at": "q = (1/5, 0, 1/5)", "equivalent_wavevectors": 12, "frequency_cm-1": 21, "speed_km_per_s": 1.8, "lifetime_ps": 12, "percent_of_heat": 5.3}, {"branch": 1, "at": "q = (1/5, 0, 0)", "equivalent_wavevectors": 6, "frequency_cm-1": 12, "speed_km_per_s": 1.7, "lifetime_ps": 26, "percent_of_heat": 4.8}, {"branch": 3, "at": "q = (1/5, 0, 1/5)", "equivalent_wavevectors": 12, "frequency_cm-1": 38, "speed_km_per_s": 2.7, "lifetime_ps": 4.6, "percent_of_heat": 4.5}, {"branch": 2, "at": "q = (1/5, 1/5, 1/5)", "equivalent_wavevectors": 12, "frequency_cm-1": 29, "speed_km_per_s": 1.8, "lifetime_ps": 8.2, "percent_of_heat": 2.8}, {"branch": 3, "at": "q = (0, 0, 1/5)", "equivalent_wavevectors": 2, "frequency_cm-1": 32, "speed_km_per_s": 3.5, "lifetime_ps": 7.5, "percent_of_heat": 2.7}], "heat_capacity_weighted_anharmonic_linewidth_percent_of_frequency": 3.2, "cubic_forces_at_classical_thermal_displacements_percent_of_harmonic": 17, "four_phonon_percent_of_heat_carrying_phonons_scattering": 10, "tunnelling_percent_of_conductivity": 29}, "structure": {"cell": {"a": 10.954, "c": 7.853}, "sites": [["Ba", "4b", "1/3", "2/3", 0], ["Ba", "6c", 0.2639, 0, 0.2337], ["Os", "6c", 0.3886, 0, 0.7866], ["Cl", "2a", 0, 0, 0.4538], ["O", "6c", 0.2947, 0, 0.6109], ["O", "12d", 0.13, 0.5527, 0.2555], ["O", "12d", 0.1312, 0.3889, 0.9332]], "relaxed_in": "r²SCAN", "starting_structure": "a calculated one from the Materials Project"}, "ground_state": {"method": "r²SCAN", "program": "dft", "energy_above_hull_meV_per_atom": 0, "magnetic_order": "ferromagnetic", "kind_of_order_is_decided_in_this_method": false}, "notes_on_the_results": {"notes": ["The conductivity would be 9% higher without four-phonon scattering, and unchanged in the relaxation-time approximation.", "Our own correction for the longest sound waves, which phono3py's mesh samples poorly, gives 13% of the conductivity.", "The grains' walls are taken to scatter every phonon. The conductivity in grains includes 0.25 W/(m K) of tunnelling, which was calculated again with the walls' scattering added to the modes' widths. The values by axis within one grain include tunnelling.", "Tunnelling isn't calculated again for the mean values without four-phonon scattering and with one isotope of each element, but is held at 0.25 W/(m K).", "By the fitted force constants, the lowest optical mode at Γ is 43 cm⁻¹, with 40% of its kinetic energy on Ba (40% on Ba2), 39% on Os and 20% on O (10% on O1); and the lowest mode of the waves that double the cell, at M, is 25 cm⁻¹, moving the atoms mostly along c, with 47% of its kinetic energy on Ba (31% on Ba2 and 16% on Ba1), 37% on Os and 16% on O. Under 40 cm⁻¹ the fit can be off by tens of cm⁻¹, and can hide a weak instability. A mode can be low because its atoms are heavy, so these shares needn't show which atom is held most loosely.", "A separate calculation of its harmonic spectrum, by frozen waves, found no imaginary mode at its own wavevectors.", "The remaining notes are on the crystal's structure and ground state.", "The magnetic order is undecided, since the lowest states are too close to rank with confidence.", "The ground state's band edges weren't searched for again with spin–orbit coupling, so its gap with that may be too wide.", "Without a U, the gap in r²SCAN of a compound with moments on an open d shell can be several times too narrow."]}, "run_times": {"this_property": ["Drawing of randomly displaced supercells: 3 s on 4 vCPUs (AMD EPYC).", "r²SCAN single point, 34 runs (spin-polarised): from 36 s (144 atoms, 4 k-points) to 14 min (240 atoms, 12 k-points) on 16 vCPUs, summing to 92 min.", "PBEsol+U single point, 2 runs (48 atoms, 3×3×3 k-mesh, spin-polarised): 52 to 73 s each on 4 vCPUs (Intel Xeon).", "PBEsol+U single point (48 atoms, 80 k-points, spin-polarised): 55 s on 16 vCPUs (Intel Xeon).", "PBEsol+U search for the lowest filling of the orbitals (48 atoms, 2×2×2 k-mesh, spin-polarised, light settings): 48 s on 4 vCPUs (Intel Xeon).", "PBEsol+U relaxation (48 atoms, 3×3×3 k-mesh, spin-polarised, 7 steps): 93 s on 16 vCPUs (Intel Xeon).", "PBEsol+U single point with band energies, 2 runs (48 atoms, 80 k-points, spin-polarised): 57 s (bands at 24 k-points) and 86 s (bands at 17 k-points) on 16 vCPUs (Intel Xeon).", "PBEsol+U DFPT permittivity and Born charges with their ground state (48 atoms, 36 k-points, further k-points of its own for the field's response, spin-polarised): 5.7 min on 16 vCPUs (Intel Xeon).", "phono3py and FourPhonon, phonon Boltzmann transport with three-phonon scattering and randomly sampled four-phonon processes, after a fit of force constants to given forces (48 atoms, 125 three-phonon q-points): 5.7 min on 16 vCPUs (AMD EPYC).", "Together these used 29 vCPU-hours."]}}